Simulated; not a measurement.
{"formula": "Li4TaNb3O12", "space_group": "R3", "property": "point defect", "of": {"defect": "W on Nb's site", "site": ["Nb", "3a", 0, 0, 0.1076]}, "method": {"name": "HSE06 supercell at one k-point, with the atoms relaxed from where r²SCAN left them after a search in PBEsol, and corrected for its size, with r²SCAN's changes of energy in a larger supercell of 220 atoms", "program": "VASP 6.6.1, with our DFT code for the band gap and the permittivities, and pydefect 0.10.1 for the correction", "known_error": "Twenty donors' levels were 0.13 eV from measured ones on average, but the eight deeper than 0.1 eV were 0.3 off and the worst 1.2; those tests had no larger supercell and no relaxation in the hybrid."}, "notes": ["Where W has a partly filled d or f shell, its levels are less sure, since its starting structures and spins are r²SCAN's, and a hybrid too can misplace such a shell.", "Each charge's spin was chosen in PBEsol, at a k-point that splits degenerate levels, so a higher one may be the true one. Only the nearest neighbours are listed, so longer bonds may be left out. An element's sites are numbered in the order in which the structure lists them.", "The remaining notes are on the crystal's structure and ground state.", "In a wide-gap oxide of Ti, V, Nb, Ta, Mo or W, the gap in r²SCAN is typically 0 to 15% below the measured edge of absorption, by our tests."], "caution": "Some of these results are doubtful; see the notes after them.", "structure": {"cell": {"a": 5.137, "c": 27.725}, "sites": [["Li", "3a", 0, 0, 0], ["Li", "3a", 0, 0, 0.248], ["Li", "3a", 0, 0, 0.4984], ["Li", "3a", 0, 0, 0.7486], ["Ta", "3a", 0, 0, 0.3573], ["Nb", "3a", 0, 0, 0.1076], ["Nb", "3a", 0, 0, 0.6077], ["Nb", "3a", 0, 0, 0.8577], ["O", "9b", 0.0099, 0.3783, 0.4732], ["O", "9b", 0.0105, 0.6318, 0.723], ["O", "9b", 0.0101, 0.6316, 0.2232], ["O", "9b", 0.0108, 0.3799, 0.9732]], "relaxed_in": "r²SCAN", "starting_structure": "an ordered model of a disordered alloy, made by putting other elements into a structure from the Materials Project or the Crystallography Open Database and relaxing it with the learned potential PET-OMat"}, "values": {"host_band_gap_eV": 5.11, "stable_charges": null, "transition_levels": [{"charges": "+1/0", "above_valence_band_eV": 4.16, "below_conduction_band_eV": 0.95}, {"charges": "0/-1", "above_valence_band_eV": 4.37, "below_conduction_band_eV": 0.74}, {"charges": "-1/-2", "above_valence_band_eV": null, "below_conduction_band_eV": null}], "capture_of_a_carrier": {"charge_before": 0, "captures": "hole", "zero_phonon_line_eV": 4.16, "relaxation_energy_eV": 1.04, "mean_phonon_energy_meV": 85, "huang_rhys_factor": 12.3, "classical_barrier_to_nonradiative_capture_eV": 2.36, "emission_peak_if_radiative_eV": 3.13, "emission_width_at_300_K_eV": 0.72}}, "ground_state": {"method": "r²SCAN", "program": "our DFT code", "energy_above_hull_meV_per_atom": 1, "magnetic_order": "none"}, "notes_on_the_results": {"notes": ["Charges from +1 to −3 were calculated, in a supercell of 80 atoms whose images lie 10.3 Å apart. There, at one mean-value k-point, away from Γ, VASP relaxed 62 defect structures with PBEsol, and then, with r²SCAN, the best at each charge that the defect held. A relaxation stops, often at its first step in the second functional, once it is predicted to gain under 4 meV more in the first or 8 meV in the second, and that gain is counted. One that runs out of steps may have up to 50 meV left. The size correction (after Kumagai and Oba) uses a static permittivity of 26 to 41 by axis. Each of three sites of Nb had its own search through the charges. The numbers here are for the site Nb1, on which the defect costs least in r²SCAN, to within 0.05 eV, at a charge of 0.", "VASP then relaxed the perfect cell and four of the defect's structures in HSE06, on the same lattice. The perfect cell's atoms moved by up to 0.02 Å, which gained 0.14 eV, and the defect's structures were given the same moves beforehand. The valence-band top is the perfect cell's highest level, moved by r²SCAN's step from its k-point to the true top. The gap of 5.11 eV is HSE06's by our DFT code on r²SCAN's structure, plus the 0.08 eV by which relaxing widened it at the cell's k-point. These values leave out spin–orbit coupling, which narrows the ground state's gap by 0.05 eV.", "The study in r²SCAN has these doubts. At a charge of −2, but for the move of the conduction-band bottom to HSE06's, electrons are bound hardly more deeply than in the perfect crystal, if at all, and may lie on the host. So that charge isn't counted. Whether a charge more negative than −1 is stable isn't known, since that turns on an energy that this method can't give. The hybrid started only from its structures, so a level beside a charge of −2 isn't settled here either.", "With r²SCAN, VASP also relaxed the states that are stable or nearly so in a larger supercell, of 220 atoms whose images lie 13.6 Å apart, and corrected them likewise. That changed their energies by 0.00 eV at +1, +0.04 eV at 0, +0.07 eV at −1 and +0.12 eV at −2. HSE06 wasn't run in that cell, and its energies at those charges are given the same changes.", "As the Fermi level rises through the gap, the defect's charge seems to go from +1 to 0, then −1, then −2. (+1/0) lies 4.16 eV above the valence-band top and 0.95 eV below the conduction-band bottom. (0/−1) lies 4.37 eV above the valence-band top and 0.74 eV below the conduction-band bottom. (−1/−2) isn't settled, and came out 4.53 eV above the valence-band top and 0.59 eV below the conduction-band bottom.", "Counting from the valence-band top, the study from r²SCAN's energies, in HSE06's gap of 5.03 eV on r²SCAN's structure, has (+1/0) at 4.25 eV; (0/−1) at 4.35 eV; (−1/−2) at 4.81 eV. Not all of that study's levels are settled.", "At a charge of +1, it has 6 O at 1.81 to 2.05 Å, where Nb had 6 O at 1.87 to 2.12 Å. At a charge of 0, with one unpaired electron and 74% of the atoms' spin on one W, it has 6 O at 1.81 to 2.04 Å, where Nb had 6 O at 1.87 to 2.12 Å. At a charge of −1, with two unpaired electrons and 68% of the atoms' spin on one W, it has 6 O at 1.92 to 2.05 Å, where Nb had 6 O at 1.87 to 2.12 Å. At a charge of −2, with three unpaired electrons and 45% of the atoms' spin on one W, it has 6 O at 1.93 to 2.05 Å, where Nb had 6 O at 1.87 to 2.12 Å.", "The defect's own relaxation in HSE06 gained 0.02 eV at +1, 0.12 eV at 0, 0.12 eV at −1 and 0.13 eV at −2.", "At a charge of 0 the defect can capture a hole from the valence-band top, which frees 4.16 eV. The atoms then move, by 2.1 amu^½ Å in mass-weighted distance, and give 1.04 eV to phonons, so the emission peaks at 3.13 eV. Of that relaxation, 0.37 eV is the correction for the cell's size, mostly for the ions' polarisation beyond it. The motion and its forces are only those within the cell. By the forces that set off that motion, the phonons' mean energy is 85 meV, and so the Huang–Rhys factor is 12. That makes the band 0.70 eV wide at half its height in the cold, and 0.72 eV at 300 K. The two states' parabolas cross 2.4 eV up, which is the classical barrier to capture without light. Any error in HSE06's gap passes into these energies. Stiff modes rule the phonons' mean energy, so the Huang–Rhys factor is a lower bound. In our one test, HSE06 put the emission of C in GaN 0.6 eV too low.", "The levels on the other sites are only for information, and are from r²SCAN's energies in the first supercell, counted from HSE06's valence-band top. On Nb3 it costs 0.02 eV more in mid-gap, and has (+1/0) at 4.17 eV; (0/−1) at 4.29 eV. On Nb2 it costs 0.11 eV more in mid-gap, and has (+1/0) at 4.14 eV; (0/−1) at 4.32 eV, though not all of that is settled.", "The charge 0 is stable by only 0.10 eV, which is within this method's error, so it may not be stable at all. In such a compound of Nb and Ta, HSE06's gap may be too wide as well as too narrow, and the levels' depths err with it."]}, "run_times": {"this_property": ["Our DFT code, r²SCAN single point (20 atoms, 49 k-points): 5 s on 4 vCPUs (AMD EPYC 9R45).", "Our DFT code, HSE06 single point with band energies (20 atoms, 32 k-points, bands at 6 k-points): 65 s on 16 vCPUs (AMD EPYC).", "Our DFT code, r²SCAN single point with band energies (20 atoms, 108 k-points, bands at 4 k-points): 17 s on 4 vCPUs (AMD EPYC).", "Our DFT code, r²SCAN DFPT Γ-point phonons, permittivity and Born charges with their ground state (20 atoms, 49 k-points, further k-points of its own for the field's response): 37 s on 16 vCPUs (AMD EPYC).", "pydefect, finite-size charge corrections, 75 runs: 2 to 4 s each on 4 vCPUs, summing to 2.7 min.", "Its runs, timed or not, include those on the perfect crystal, and the semilocal search for the defect's structures."]}}